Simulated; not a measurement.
{"formula": "BaSbAsO6", "space_group": "P312", "property": "effective masses", "method": {"name": "r²SCAN without spin–orbit coupling or phonons, as the bare bands' conductivity masses, averaged over each edge's carriers at 300 K", "program": "The DFT code and BoltzTraP2 26.3.1", "known_error": "We have no test on bands as narrow as its holes', whose masses depend strongly on the functional, and whose real carriers often hop as small polarons, while in our tests the electrons' masses of 12 semiconductors were 8% off HSE06's."}, "notes": ["A carrier's mass is the harmonic mean over directions.", "The distance to the next band is the least at one k-point, among the states within 0.1 eV of the edge.", "Spin–orbit coupling on its heavy atoms can change the masses markedly.", "Coordinates of k are in the reciprocal axes of the conventional cell.", "The remaining notes are on the crystal's structure and ground state.", "The gap in r²SCAN is typically 20 to 30% too narrow, by our tests."], "values": {"electron_mass_mₑ": 0.46, "electron_masses_by_direction_mₑ": {"in the ab plane": 0.41, "along c": 0.61}, "electron_density_of_states_mass_mₑ": 0.46, "effective_density_of_conduction_states_at_300_K_per_cm3": 7.8e+18, "conduction_bottom_at": "Γ", "distance_to_the_next_conduction_band_eV": 2.2, "hole_mass_mₑ": 5.1, "hole_masses_by_direction_mₑ": {"in the ab plane": 5.2, "along c": 4.8}, "hole_density_of_states_mass_mₑ": 17, "effective_density_of_valence_states_at_300_K_per_cm3": 1.7e+21, "valence_top_at": "near k = (0.34, −0.16, 0.09)", "distance_to_the_next_valence_band_eV": 0.02}, "structure": {"cell": {"a": 5.118, "c": 5.831}, "sites": [["Ba", "1a", 0, 0, 0], ["Sb", "1d", "1/3", "2/3", 0.5], ["As", "1f", "2/3", "1/3", 0.5], ["O", "6l", 0.3955, 0.0203, 0.3153]], "relaxed_in": "r²SCAN", "starting_structure": "a calculated one from the Alexandria database"}, "ground_state": {"method": "r²SCAN", "program": "dft", "energy_above_hull_meV_per_atom": 17, "magnetic_order": "none"}, "run_times": {"this_property": ["r²SCAN single point with band energies, 3 runs (9 atoms, 81 k-points): from 10 s (bands at 1 k-point) to 19 s (bands at 55 k-points) on 4 vCPUs (AMD EPYC), summing to 47 s.", "r²SCAN single point with band energies, 3 runs (9 atoms, 81 k-points): from 11 s to 20 s (both of those: bands at 320 k-points) on 16 vCPUs (AMD EPYC), summing to 48 s.", "BoltzTraP2, band interpolation and Boltzmann transport (9 atoms, 5 bands, 361 irreducible k-points): 10 s on 4 vCPUs (AMD EPYC).", "Together these used 17 vCPU-minutes."]}}